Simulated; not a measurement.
{"formula": "ScGeSbO6", "space_group": "P4_2nm", "property": "elastic stiffness", "method": {"name": "r²SCAN, from the stresses under strains of about 1% with the atoms relaxed, at 0 K", "program": "dft", "known_error": "In our tests of r²SCAN on semiconductors and insulators without moments, the bulk modulus was typically 6% from the measured one (167 crystals), and the shear modulus 4%, mostly too high (57)."}, "notes": ["The constants are the independent ones, in Voigt's notation, with x along a and y in the plane of a and b.", "The first three moduli are a polycrystal's, as Hill's means of Reuss's and Voigt's bounds, and they give the sound speeds and the Debye temperature. The hydrostatic bulk modulus is a single crystal's, in the limit of zero pressure. The minimum conductivity is Cahill's estimate of what vibrations alone would carry in the same solid fully disordered, at high temperature, and isn't the crystal's.", "An elastically stable crystal can still have unstable vibrations.", "The values leave out spin–orbit coupling.", "The remaining notes are on the crystal's structure and ground state.", "The gap in r²SCAN is typically 20 to 30% too narrow, by our tests."], "structure": {"cell": {"a": 4.631, "c": 9.16}, "sites": [["Sc", "2a", 0, 0, 0], ["Ge", "2a", 0, 0, 0.332], ["Sb", "2a", 0, 0, 0.6668], ["O", "4c", 0.184, 0.184, 0.4934], ["O", "4c", 0.1955, 0.1955, 0.1784], ["O", "4c", 0.2069, 0.2069, 0.8257]], "relaxed_in": "r²SCAN", "starting_structure": "a calculated one from the Alexandria database"}, "values": {"bulk_modulus_GPa": 215, "shear_modulus_GPa": 114, "young_modulus_GPa": 292, "poisson_ratio": 0.27, "elastically_stable": true, "elastic_constants_GPa": {"C11": 285, "C12": 177, "C13": 144, "C33": 462, "C44": 112, "C66": 217}, "density_g_per_cm3": 5.67, "hydrostatic_bulk_modulus_GPa": 212, "bulk_modulus_bounds_GPa": [212, 218], "shear_modulus_bounds_GPa": [103, 126], "universal_anisotropy_index": 1.1, "bulk_over_shear_modulus": 1.88, "young_moduli_along_x_y_z_GPa": [167, 167, 372], "linear_compressibilities_along_x_y_z_per_TPa": [1.85, 1.85, 1.01], "longitudinal_sound_speed_km_per_s": 8.05, "transverse_sound_speed_km_per_s": 4.49, "mean_sound_speed_km_per_s": 5.0, "debye_temperature_K": 672, "minimum_lattice_thermal_conductivity_W_per_m_K": 1.9}, "ground_state": {"method": "r²SCAN", "program": "dft", "energy_above_hull_meV_per_atom": 48, "magnetic_order": "none"}, "notes_on_the_results": {"notes": ["The remaining notes are on the crystal's structure and ground state.", "The crystal lies 48 meV per atom above another structure of this formula, one from our own calculations in space group P321."]}, "run_times": {"this_property": ["r²SCAN relaxation in a fixed cell for the elastic constants, 5 runs (18 atoms, 100 k-points): from 16 s (4 steps) to 22 s (5 steps) on 16 vCPUs (AMD EPYC), summing to 91 s."]}}